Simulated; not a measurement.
{"formula": "GaTi2V2Se8", "space_group": "Imm2", "property": "surface energy and band edges", "of": {"face": "(0 1 1)", "terminations": ["Ga, with Se at 0.73 Å beneath it as cut", "Ti, with 3 Se at 1.21 Å beneath it as cut"]}, "method": {"name": "r²SCAN on a slab, with HSE06 for the band edges that are marked so", "program": "dft", "known_error": "Magnets with a gap are untested, and on ten faces of other crystals ionisation energies were on average 0.8 eV too low in r²SCAN and 0.4 eV off in HSE06, and up to 1.7 and 1.1 too low."}, "notes": ["The slab was started in the crystal's magnetic order, and no other was tried at the face.", "The band edges given are the crystal's own.", "The surface stress is rough: in our test on one face of a metal, it went from 0.8 to 1.9 N/m with the mesh and the thickness.", "The moments are sizes, for each element's outermost atoms, however deep those lie. Each is within a sphere whose radius is about 0.4 of its atom's shortest bond, so a change in that bond at the face changes the value by that alone.", "The cut breaks 6.4 Ti–Se (2.69 to 2.75 Å) and 2.1 Ga–Se (2.43 Å) bonds per nm², for the two new faces together.", "The slab's two sides differ, so its energy and stress are their means, and any pair of numbers is in the order of the terminations.", "The slab's atoms weren't shaken in DFT, so any distortion that orders the orbitals at the face may have been missed. In our tests with a U on six faces whose ions have a choice of orbitals, shaking lowered two surface energies, by 12 and 23%.", "The slab is bare and stoichiometric. A learned potential (PET-OMat) chose its cut and starting positions, from which r²SCAN relaxed it, with its middle held. A reconstruction may have been missed.", "The remaining notes are on the crystal's structure and ground state.", "r²SCAN can choose the wrong magnetic order, or give one to a crystal that really has none."], "caution": "Some of these results are doubtful; see the notes after them.", "structure": {"cell": {"a": 7.324, "b": 7.381, "c": 10.476}, "sites": [["Ga", "2a", 0, 0, 0], ["Ti", "4d", 0, 0.2256, 0.3869], ["V", "4c", 0.2158, 0, 0.6044], ["Se", "4c", 0.2477, 0, 0.3639], ["Se", "4c", 0.2613, 0, 0.8563], ["Se", "4d", 0, 0.2604, 0.6186], ["Se", "4d", 0, 0.2759, 0.127]], "relaxed_in": "r²SCAN", "starting_structure": "a guess, made by putting other elements into another crystal's structure, and relaxing or resizing it with learned potentials", "slab": {"atoms": 52, "thickness_A": 24.1, "surface_cell": {"a": 7.32, "b": 7.38, "gamma": 119.7}}}, "values": {"mean_surface_energy_J_per_m2": 0.62, "ionisation_energy_eV": [5.67, 4.08], "electron_affinity_eV": [5.47, 3.88], "ionisation_energy_hse06_eV": [5.91, 5.06], "electron_affinity_hse06_eV": [4.98, 4.12], "work_function_eV": [5.59, 4.0], "mean_tensile_surface_stress_averaged_over_directions_N_per_m": -0.1, "outer_atoms_move_out_from_slab_middle_A": [{"Ga": -1.08}, {"Ti": -0.28}], "moment_within_spheres_of_topmost_atoms_μB": [{"Ti": 0.24, "V": 1.82}, {"Ti": 0.49, "V": 1.89}], "their_moment_within_spheres_in_the_crystal_μB": [{"Ti": 0.33, "V": 1.9}, {"Ti": 0.3, "V": 1.9}]}, "ground_state": {"method": "r²SCAN", "program": "dft", "energy_above_hull_meV_per_atom": 0, "magnetic_order": "antiferromagnetic"}, "notes_on_the_results": {"notes": ["Relaxing moves Ga atoms by up to 1.1 Å, so the values are of a face that has rearranged, and may no longer end as it was cut.", "The slab has no gap. That may be because its faces have states of their own or charge passes between them, but also because its d or f electrons have filled other orbitals than in the crystal, so all its values are doubtful.", "HSE06 was run on a mesh that is coarse for a slab with no gap, so its band edges are less sure.", "HSE06 changes the step in potential across the face by 0.4 eV, far more than usual, so its band edges are less sure.", "The remaining notes are on the crystal's structure and ground state.", "Calculated moments can open a gap as narrow as this crystal's in one that is really a metal, as r²SCAN's do in TaSe₂, though a real gap may also be wider."]}, "run_times": {"this_property": ["The learned potential PET-OMat, first guess at the structure, which DFT may not use (26 atoms): 9 s on 4 vCPUs (AMD EPYC).", "The learned potential PET-OMat, screening and relaxations of candidate slabs, 4 runs: from 1.8 min (at most 96 atoms, 1 face) to 3.5 min (at most 96 atoms, 9 faces) on 16 vCPUs, summing to 10 min.", "r²SCAN single point, 19 runs (spin-polarised): from 45 s (26 atoms, 48 k-points) to 7.5 min (52 atoms, 64 k-points, cell with vacuum) on 16 vCPUs, summing to 50 min.", "r²SCAN relaxation in a fixed cell, 7 runs (spin-polarised, cell with vacuum): from 70 s (52 atoms, 8 k-points, 5 steps) to 8.3 min (78 atoms, 6 k-points, 6 steps) on 16 vCPUs, summing to 23 min.", "r²SCAN single point with band energies, 4 runs (spin-polarised): from 16 s (26 atoms, 32 k-points, bands at 1 k-point) to 12 min (78 atoms, 8 k-points, bands at 17 k-points, cell with vacuum) on 16 vCPUs, summing to 20 min.", "HSE06 single point with band energies, 2 runs (26 atoms, 15 k-points, bands at 5 k-points, spin-polarised): 75 s to 1.8 min each on 32 vCPUs (Intel Xeon).", "PBEsol+U single point, 2 runs (26 atoms, 4 k-points, spin-polarised): 11 to 16 s each on 4 vCPUs (AMD EPYC).", "PBEsol+U search for the lowest filling of the orbitals (26 atoms, 4 k-points, spin-polarised, light settings): 2.8 min on 4 vCPUs (AMD EPYC).", "HSE06 single point, 3 runs (spin-polarised, cell with vacuum): from 7.3 min (26 atoms, 9 k-points) to 26 min (52 atoms, 6 k-points) on 16 vCPUs, summing to 43 min.", "Together these used 41 vCPU-hours.", "These runs were for 3 cuts of its faces together."]}}